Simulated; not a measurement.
{"formula": "VAsO4", "space_group": "Pnna", "property": "band gap under pressure", "method": {"name": "r²SCAN, from cells of slightly less and more volume with the shape and atoms relaxed, at 0 K", "program": "dft", "known_error": "In our tests of r²SCAN on nine mostly stiff crystals without moments, the gap's dE/d ln V was on average 1.0 eV from the measured one and its dE/dP 7 meV per GPa, though a soft crystal's error per GPa can be many times that."}, "notes": ["The remaining notes are on the crystal's structure and ground state.", "The gap in r²SCAN is typically 20 to 30% too narrow, by our tests."], "caution": "Some of these results are doubtful; see the notes after them.", "structure": {"cell": {"a": 5.363, "b": 11.199, "c": 4.777}, "sites": [["V", "4d", 0.1579, 0.25, 0.25], ["As", "4c", 0.25, 0, 0.6595], ["O", "8e", 0.0839, 0.0937, 0.4117], ["O", "8e", 0.154, 0.7029, 0.4995]], "relaxed_in": "r²SCAN", "starting_structure": "a guess, made by putting other elements into a known structure and scaling its cell"}, "values": {"gap_slope_with_pressure_meV_per_GPa": -12.5, "gap_slope_with_log_volume_eV": 1.02, "least_direct_gap_slope_with_log_volume_eV": 0.87, "hydrostatic_bulk_modulus_GPa": 81.3}, "ground_state": {"method": "r²SCAN", "program": "dft", "energy_above_hull_meV_per_atom": 45, "band_gap_eV": 1.68, "magnetic_order": "none"}, "notes_on_the_results": {"notes": ["With 2% less and more volume (steps of 0.02 in ln V), and the shape and atoms relaxed, the pressure changes by +1.71 and −1.54 GPa, which is a bulk modulus of 81.3 GPa. Each 1% of volume changes a by 0.32%, b by 0.22% and c by 0.47%.", "The r²SCAN gap changes by −21 meV when squeezed and by +20 meV when stretched, so dE/d ln V is 1.02 eV and dE/dP is −12.5 meV per GPa.", "The least direct gap changes by −18 meV when squeezed and by +17 meV when stretched, so its dE/d ln V is 0.87 eV and its dE/dP is −10.7 meV per GPa.", "A small strain leads to a lower energy, so the structure may be unstable, and these results are for it with its symmetry kept.", "A slope of under 1 eV in the volume is within the method's error, so even its sign is unsure."]}, "run_times": {"this_property": ["r²SCAN relaxation in a fixed cell, 6 runs (24 atoms, 144 k-points): from 11 s (1 step) to 24 s (5 steps) on 16 vCPUs (AMD EPYC), summing to 1.7 min.", "r²SCAN single point with band energies, 2 runs (24 atoms, bands at 26 k-points): 6 s (40 k-points) and 7 s (32 k-points) on 16 vCPUs.", "r²SCAN single point with band energies (24 atoms, 32 k-points, bands at 26 k-points): 20 s on 4 vCPUs (AMD EPYC).", "Together these used 33 vCPU-minutes."]}}